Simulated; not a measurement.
{"formula": "Ti4Al2CN", "space_group": "P-3m1", "property": "surface energy and work function", "of": {"face": "(1 0 -1 1)", "terminations": ["Ti, with C at 1.07 Å beneath it as cut", "Al, with Ti at 0.44 Å and N at 1.07 Å beneath it as cut"]}, "method": {"name": "r²SCAN on a slab", "program": "dft", "known_error": "In our r²SCAN tests, work functions were 0.2 eV too low on average and up to 0.7 (37 faces of 16 crystals), and five elements' mean surface energies within 21% of measurement; compounds' are untested."}, "notes": ["The surface stress is rough: in our test on one face of a metal, it went from 0.8 to 1.9 N/m with the mesh and the thickness.", "The cut isn't flat, but goes round some atoms.", "The cut breaks 28.6 Ti–Ti (2.88 to 3.02 Å), 11.9 Ti–Al (2.84 to 2.87 Å), 9.5 Al–Al (3.02 Å), 4.8 Ti–C (2.09 Å) and 4.8 Ti–N (2.09 Å) bonds per nm², for the two new faces together.", "The slab's two sides differ, so its energy and stress are their means, and any pair of numbers is in the order of the terminations.", "The slab is bare and stoichiometric. A learned potential (PET-OMat) chose its cut and starting positions, from which r²SCAN relaxed it, with its middle held. A reconstruction may have been missed, and no other thickness was tried."], "values": {"mean_surface_energy_J_per_m2": 2.16, "work_function_eV": [3.28, 4.04], "mean_tensile_surface_stress_averaged_over_directions_N_per_m": 1.5, "outer_atoms_move_out_from_slab_middle_A": [{"Ti": -0.2}, {"Al": -0.25}]}, "structure": {"cell": {"a": 3.018, "c": 13.642}, "sites": [["Ti", "2d", "1/3", "2/3", 0.0851], ["Ti", "2d", "1/3", "2/3", 0.4159], ["Al", "2d", "1/3", "2/3", 0.748], ["C", "1a", 0, 0, 0], ["N", "1b", 0, 0, 0.5]], "relaxed_in": "r²SCAN", "starting_structure": "a calculated one from the Materials Project", "slab": {"atoms": 32, "thickness_A": 10.3, "surface_cell": {"a": 3.02, "b": 13.97, "gamma": 83.8}}}, "ground_state": {"method": "r²SCAN", "program": "dft", "energy_above_hull_meV_per_atom": 4, "magnetic_order": "none"}, "run_times": {"this_property": ["The learned potential PET-OMat, first guess at the structure, which DFT may not use (8 atoms): 13 s on 4 vCPUs (AMD EPYC).", "The learned potential PET-OMat, screening and relaxations of candidate slabs, 3 runs (at most 112 atoms): from 43 s (1 face) to 3.7 min (14 faces) on 16 vCPUs (AMD EPYC), summing to 5.2 min.", "r²SCAN relaxation in a fixed cell (8 atoms, 144 k-points, cell with vacuum, 5 steps): 22 s on 4 vCPUs (Intel Xeon Platinum 8375C).", "r²SCAN single point, 4 runs (8 atoms): from 16 s (1,620 k-points) to 1.9 min (1,872 k-points) on 4 vCPUs (Intel Xeon), summing to 4.2 min.", "r²SCAN single point, 2 runs (32 atoms, 72 k-points, cell with vacuum): 19 to 99 s each on 16 vCPUs.", "r²SCAN relaxation in a fixed cell, 2 runs (32 atoms, 36 k-points, cell with vacuum, 5 steps): 60 s to 2.1 min each on 16 vCPUs (Intel Xeon).", "Together these used 3.1 vCPU-hours.", "These runs were for 3 cuts of its faces together."]}}